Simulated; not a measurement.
{"formula": "Sc4Ni3Au", "space_group": "R-3m", "property": "Mössbauer parameters", "of": {"nucleus": "197Au"}, "method": {"name": "r²SCAN", "program": "dft", "known_error": "Those of linear gold(I) were 11 to 38% too small, and those of square-planar gold(III) up to 1.9 mm/s off, most of all where the measured one is near zero."}, "notes": ["Spin–orbit coupling is left out, which can move the gradients at and beside Au. In our tests it moved some heavy elements' by next to nothing, and Bi's in Bi₂Se₃ by over half.", "The line was fitted to shifts from −1.47 to +2.45 mm/s, so one outside that range may be further off."], "values": {"sites": {"Au": {"isomer_shift_mm_per_s": null, "quadrupole_splitting_mm_per_s": -0.35, "Vzz_1e21_V_per_m2": -3.27, "asymmetry": 0, "Vzz_axis": "along c (towards a neighbouring Sc)"}}}, "structure": {"cell": {"a": 4.543, "c": 22.312}, "sites": [["Sc", "6c", 0, 0, 0.1198], ["Sc", "6c", 0, 0, 0.371], ["Ni", "3a", 0, 0, 0], ["Ni", "6c", 0, 0, 0.252], ["Au", "3b", 0, 0, 0.5]], "relaxed_in": "r²SCAN", "starting_structure": "a calculated one from the Alexandria database"}, "ground_state": {"method": "r²SCAN", "program": "dft", "energy_above_hull_meV_per_atom": 25, "magnetic_order": "none"}, "notes_on_the_results": {"notes": ["The parameters are for atoms at rest. Velocities are for the γ ray of 77.3 keV. The splitting has the sign of eQVzz, for the ground level's tabulated quadrupole moment Q of +547 mb (Stone, IAEA, INDC(NDS)-0833, 2021).", "At Au the isomer shift comes out as +6.58 mm/s.", "By Löwdin's projections in the DFT code, Au's d orbitals hold 9.56 electrons, and dxy + dx²−y² − (dxz + dyz)/2 − dz² is 0.00, with z along the axis of Vzz. These counts move charge from anions to cations, so they compare only between sites with like neighbours, and to about 0.03 electron. A positive imbalance makes Vzz more positive, but uneven p orbitals, which aren't counted, often outweigh it.", "The isomer shift is against a source in Pt, from the density at the nucleus by a straight line that is fitted to the measured shifts of 12 sites. It misses those by nearly a fifth of their range, so the shift isn't given as a value."]}, "run_times": {"this_property": ["r²SCAN single point with electric field gradients (8 atoms, 2,916 k-points): 2.4 min on 4 vCPUs (Intel Xeon).", "r²SCAN single point with electric field gradients on a coarser k-mesh as a check (8 atoms, 1,372 k-points): 33 s on 4 vCPUs (Intel Xeon).", "r²SCAN single point (8 atoms, 864 k-points): 30 s on 4 vCPUs (AMD EPYC).", "Together these used 14 vCPU-minutes."]}}